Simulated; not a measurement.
{"material": "amorphous B₆₆C₃₄ at 2.868 g/cm³", "family": "covalent amorphous films", "design": {"base": "B", "second": "C", "second_percent": 34, "third": null, "third_percent": 0, "fourth": null, "fourth_percent": 0, "packing": 104}, "nominal_atomic_percent": {"B": 66.0, "C": 34.0}, "method": "One cell of this glass, which learned potentials quenched from the melt and DFT then relaxed. One cell's values scatter about the glass's. Springs hindered gas molecules from forming while it was hot, and where there is Si they also hinder any O from bonding to C or H. The density is an input. So fast a quench leaves far more dangling bonds than a real film has, and the composition may really crystallise or unmix. VASP then calculated the cells in r²SCAN+rVV10 at one k-point, without spin. A cell counts as relaxed if no force is over 0.15 eV/Å. A learned potential proposes how the ions follow a strain or a field, and directions in which it slides are pinned. That can leave one cell's modulus a fifth too high. The moduli are Voigt's averages, an upper bound. Neighbours are counted within 0.4 Å of the sum of their covalent radii but not across four-membered rings, and their means are over the atoms other than hydrogen. The mean bond length averages each kind of bond's median, and leaves out bonds to hydrogen. The formation energy is from the elements' crystals and molecules, whose runs had their own cutoff and k-meshes, with no correction. The electrons' responses are plain r²SCAN's. The spectrum is of independent electrons on a finer mesh, with the empty bands raised by HSE06's shift. The index is at 633 nm, from ε∞ in a finite field, with that spectrum's dispersion. A defect's absorption can pull a cell's index below √ε∞.", "check_against_measurements": {"summary": "Against measurements on deposited films, at their measured densities, this method's mean error, and its root-mean-square error in a change, were: Young's modulus 15% high and 31% (9 cases, and 4 with no value); index 31% high and 76% (10 cases, and 7 with no value); dielectric constant κ 4% low and 23% (13 cases, and 1 with no value). Over amorphous materials of all sorts, they were 1% high and 2% for 50 bond lengths, and 1% high and 13% for 53 coordination numbers. The index did no better than predicting no change. No formation energy or thermal conductivity was compared.", "properties": {"Young's modulus": {"bar": "missed, with an error in a change of 31%, against a bar of 22% and 143% for predicting no change", "least_change_taken_as_resolved": "37%"}, "dielectric constant κ": {"bar": "missed, with an error in a change of 23%, against a bar of 15% and 40% for predicting no change", "least_change_taken_as_resolved": "27%"}, "mean bond length": {"bar": "missed, with an error in a change of 2.7% among films, against a bar of 2% and 22% for predicting no change", "least_change_taken_as_resolved": "4%"}, "mean coordination number": {"bar": "missed, with an error in a change of 13% (15% among films), against a bar of 10% and 69% for predicting no change", "least_change_taken_as_resolved": "17%"}}, "failed": {"refractive index": "an error in a change of 76%, against a bar of 3.5% and 18% for predicting no change"}}, "atoms_in_the_cell": {"B": 66, "C": 34}, "density_g_per_cm3": 2.868, "mean_coordination": 5.16, "mean_bond_length_angstrom": 1.687, "formation_energy_ev_per_atom": 0.366, "pressure_gpa": 16.981, "hse06_gap_between_levels_at_gamma_ev": 0.563, "failures": ["It gave no elastic constants. The learned potential, which proposes the ions' moves, kept sliding into other minima.", "It gave no response to a field. Its ε∞ was very uneven or far too large, as a level in the gap can make it, and is left out."], "structure_from_the_learned_potential": {"cubic_cell_side_angstrom": 8.66, "positions_angstrom": {"B": [[2.575, 1.629, 2.802], [0.731, 4.357, 5.849], [2.478, 4.501, 0.078], [2.636, 7.209, 0.555], [5.337, 3.773, 5.386], [7.971, 6.45, 3.464], [3.35, 4.751, 7.118], [8.394, 7.729, 1.083], [2.984, 1.53, 4.474], [5.371, 4.279, 0.998], [4.27, 6.52, 3.576], [2.564, 6.834, 3.721], [2.198, 2.97, 7.751], [0.685, 2.994, 1.244], [6.292, 2.301, 5.277], [4.32, 6.257, 7.455], [6.182, 3.642, 6.999], [0.095, 1.308, 1.5], [7.902, 5.186, 5.609], [7.341, 5.273, 0.711], [1.507, 7.775, 2.885], [1.049, 0.529, 8.027], [3.834, 2.721, 3.256], [1.555, 7.529, 6.318], [7.28, 0.314, 7.3], [0.334, 6.036, 1.136], [2.514, 2.64, 5.697], [3.693, 2.579, 6.96], [1.526, 0.876, 3.821], [3.014, 5.648, 1.22], [6.452, 2.816, 1.28], [4.697, 1.147, 6.803], [7.774, 3.62, 0.503], [0.761, 2.093, 2.858], [3.034, 1.047, 6.268], [3.273, 2.316, 1.362], [7.032, 6.878, 7.281], [6.189, 5.157, 5.815], [5.505, 3.017, 3.691], [4.076, 0.316, 5.121], [4.231, 6.616, 0.49], [2.233, 5.774, 6.347], [2.972, 3.71, 4.449], [5.001, 2.556, 0.503], [1.15, 5.671, 7.574], [4.152, 4.985, 0.015], [0.451, 8.47, 4.371], [1.496, 5.678, 4.727], [7.949, 2.036, 0.254], [5.331, 6.764, 5.19], [4.753, 1.295, 3.86], [7.632, 4.175, 3.27], [6.616, 7.716, 0.724], [5.534, 5.153, 4.192], [7.25, 0.262, 1.957], [6.008, 1.073, 0.978], [4.18, 4.385, 3.377], [7.677, 1.601, 2.882], [8.535, 4.464, 1.74], [6.318, 7.323, 3.701], [0.728, 3.85, 3.129], [8.549, 1.372, 4.282], [4.295, 0.968, 0.764], [7.492, 0.058, 3.684], [6.497, 8.283, 5.151], [4.677, 0.295, 2.467]], "C": [[8.48, 4.994, 7.09], [0.045, 2.235, 6.46], [7.508, 4.201, 7.77], [0.252, 6.942, 2.386], [6.104, 5.487, 1.717], [5.569, 0.892, 5.347], [3.161, 0.65, 1.758], [6.675, 5.535, 3.136], [8.408, 1.366, 7.552], [0.896, 0.159, 0.818], [1.655, 5.924, 0.354], [8.327, 3.812, 4.678], [7.562, 7.917, 6.247], [6.114, 0.118, 8.318], [6.767, 2.894, 2.808], [3.674, 7.658, 7.961], [0.013, 6.294, 4.838], [3.074, 5.413, 2.776], [3.815, 7.398, 4.878], [2.119, 8.307, 1.488], [7.898, 2.485, 5.265], [1.23, 3.018, 6.515], [5.484, 6.837, 1.41], [7.676, 6.684, 0.055], [1.983, 4.653, 3.641], [5.658, 6.315, 6.713], [2.094, 3.045, 0.606], [2.205, 8.66, 7.138], [5.124, 2.665, 7.616], [3.773, 3.779, 5.863], [5.101, 7.466, 2.675], [0.184, 7.561, 5.606], [4.62, 0.174, 8.049], [2.552, 6.823, 5.344]]}}, "structure_relaxed_by_dft": {"cubic_cell_side_angstrom": 8.66, "positions_angstrom": {"B": [[2.647, 1.668, 2.798], [0.75, 4.346, 5.83], [2.432, 4.538, 0.13], [2.625, 7.223, 0.599], [5.335, 3.766, 5.393], [7.949, 6.401, 3.489], [3.304, 4.642, 7.186], [8.337, 7.867, 1.086], [2.965, 1.519, 4.519], [5.305, 4.27, 0.996], [4.257, 6.505, 3.558], [2.584, 6.83, 3.786], [2.2, 3.058, 7.765], [0.68, 2.998, 1.285], [6.304, 2.264, 5.312], [4.331, 6.263, 7.492], [6.208, 3.554, 6.968], [0.102, 1.337, 1.45], [7.882, 5.162, 5.608], [7.341, 5.305, 0.749], [1.575, 7.812, 2.957], [1.115, 0.466, 8.027], [3.899, 2.795, 3.185], [1.56, 7.379, 6.391], [7.3, 0.334, 7.298], [0.235, 6.135, 1.146], [2.53, 2.614, 5.69], [3.737, 2.742, 6.988], [1.549, 0.924, 3.795], [3.0, 5.678, 1.248], [6.434, 2.81, 1.298], [4.705, 1.141, 6.79], [7.741, 3.659, 0.537], [0.74, 2.077, 2.843], [3.006, 1.02, 6.279], [3.302, 2.384, 1.326], [7.022, 6.921, 7.283], [6.202, 5.142, 5.845], [5.527, 3.004, 3.713], [4.071, 0.307, 5.144], [4.217, 6.649, 0.524], [2.171, 5.6, 6.336], [2.941, 3.632, 4.399], [5.015, 2.564, 0.478], [1.065, 5.757, 7.595], [4.126, 5.015, 0.02], [0.554, 8.435, 4.361], [1.467, 5.642, 4.72], [8.077, 2.13, 0.161], [5.288, 6.72, 5.196], [4.719, 1.305, 3.802], [7.624, 4.157, 3.315], [6.616, 7.71, 0.644], [5.546, 5.143, 4.194], [7.229, 0.406, 1.749], [5.924, 1.108, 0.956], [4.187, 4.441, 3.366], [7.672, 1.566, 2.85], [8.542, 4.514, 1.754], [6.266, 7.273, 3.716], [0.726, 3.843, 3.109], [8.562, 1.307, 4.234], [4.261, 0.952, 0.722], [7.596, 8.535, 3.481], [6.478, 8.181, 5.142], [4.736, 0.33, 2.424]], "C": [[8.486, 4.925, 7.091], [0.108, 2.169, 6.429], [7.513, 4.13, 7.737], [0.105, 7.282, 2.565], [6.079, 5.469, 1.693], [5.597, 0.847, 5.241], [3.16, 0.695, 1.743], [6.675, 5.504, 3.121], [8.494, 1.307, 7.525], [0.937, 0.181, 0.82], [1.602, 5.979, 0.411], [8.332, 3.76, 4.675], [7.572, 7.933, 6.229], [6.119, 0.15, 8.283], [6.773, 2.859, 2.825], [3.607, 7.661, 7.914], [8.644, 6.248, 4.831], [3.054, 5.425, 2.786], [3.796, 7.36, 4.909], [2.133, 8.321, 1.534], [7.926, 2.408, 5.265], [1.249, 3.01, 6.509], [5.502, 6.861, 1.381], [7.709, 6.682, 0.067], [1.982, 4.639, 3.641], [5.666, 6.301, 6.737], [2.075, 3.066, 0.625], [2.284, 8.54, 7.195], [5.162, 2.601, 7.566], [3.78, 3.788, 5.803], [5.101, 7.473, 2.67], [0.224, 7.554, 5.595], [4.609, 0.166, 8.019], [2.57, 6.71, 5.405]]}}, "run_times": ["melt and quenches on learned NEPs in LAMMPS, and an anneal on PET-MAD-S 1.6, 6 runs (100 atoms): 3,199 to 5,003 s each on 4 vCPUs (AMD EPYC, Intel Xeon).", "r²SCAN+rVV10 relaxation in VASP, 6 runs (100 atoms): 205 to 991 s each on 16 vCPUs (AMD EPYC, Intel Xeon).", "r²SCAN response to a field in VASP, 3 runs (100 atoms): 865 to 2,111 s each on 16 vCPUs (AMD EPYC).", "r²SCAN+rVV10 force constants in VASP, 3 runs (100 atoms): 603 to 702 s each on 16 vCPUs (AMD EPYC, Intel Xeon).", "r²SCAN+rVV10 elastic constants in VASP, with no result, 2 runs: 227 to 391 s each on 16 vCPUs (AMD EPYC, Intel Xeon).", "HSE06 levels in VASP, 4 runs (100 atoms): 37 to 80 s each on 16 vCPUs (AMD EPYC, Intel Xeon).", "r²SCAN optical spectrum in VASP, 4 runs (100 atoms): 147 to 172 s each on 16 vCPUs (AMD EPYC).", "r²SCAN response to a field in VASP, with no result: 2,535 s on 16 vCPUs (AMD EPYC).", "r²SCAN+rVV10 elastic constants in VASP, 4 runs (100 atoms): 233 to 1,459 s each on 16 vCPUs (AMD EPYC, Intel Xeon)."]}